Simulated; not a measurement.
{"subject": "Diffusion of Cl in place of Al, with one Al vacancy, along the coincidence interface of Al3Sc(111) with Ti(0001)", "series": ["Vacancies, alone or with a guest, diffusing along the coincidence interface of Al3Sc(111) with Ti(0001), in which the moving element changes", "Diffusion of Cl in place of Al, with one Al vacancy, along interfaces of Al3Sc (L12), in which the liner or cap changes"], "method": "Plane-wave PAW r²SCAN, at a cutoff of 360 eV, with no spin–orbit coupling, zero-point energy, tunnelling or entropy. The periodic cell has 120 sites and one defect, 10.0 Å from its images. Its size is fixed, as are the atoms at its second interface, 14.2 Å away through the Al3Sc and 9.4 Å on the other side. The perfect crystal's cell has 108 sites, and meshes that are about as dense. A learned potential proposed the defect's forms and the hops between them, some of several atoms at once, from 4.5 Å into the Al3Sc, where heights are negative, to 1.0 Å beyond the interface. The guest wasn't tried on the sites of the Ti or inside that, where it may lie lower. An optimiser of ours then relaxed on r²SCAN's forces the forms that might be lowest, and the forms and saddles of the lowest routes, aiming at 0.03 eV/Å, on 4 k-points and with a Gaussian smearing of 0.25 eV. Those runs had no spin. It passed by those of the host's hops that the potential, corrected by the case's DFT results, put about 0.3 eV or more under their route's top. Hops in which atoms pass from site to site in a ring round the cell, or that take an antisite about half its width from the rest of the defect, were left out. Each relaxed hop was traced from end to end, in steps that move no atom by more than about 1 Å, so a short one may have no points but its ends and its top. No frequencies were calculated. Each energy is a single point on 27 k-points, with a search for lower electronic states, extrapolated from a smearing of 0.15 eV. There the program solves a few k-points and interpolates to the rest, and the search's trials take a coarser mesh. The other methods are such single points on r²SCAN's deciding structures, on 27 k-points, scaled to their own volume of Al3Sc: PBEsol (390 eV, lengths × 0.9961) and RPBE (390 eV, lengths × 1.0128). Lengths, charges and moments are r²SCAN's. A route is a chain of hops that carries Cl on without end, at least partly along the named direction, and its migration barrier is its highest point over that defect's lowest form. A guest and its vacancy or extra atom travel together, within about half the cell's width, so routes on which they part are left out. Of the host's atoms only Al was sent from site to site, so forms and routes with antisites weren't sought, though any that turned up count. They could raise or lower the barrier. Each migration barrier counts from the lowest state in its own cell, so where the interface binds the mover it can have a higher one than the crystal and still carry more.", "known_errors": "In random cases without a gap, a second search, twice as hard and on another potential, changed the easiest direction's value by 0.03 eV on average (2% of the mean value), and by over 0.1 eV in 4 of 32, and the other direction's by 0.02 eV on average (1% of the mean value), and by over 0.1 eV in 3 of 32. In tests, mostly of metals' grain boundaries, a new search in a cell of about twice the area changed the easiest direction's value by 0.15 eV on average (8% of the mean value), and by over 0.1 eV in 7 of 12, and the other direction's by 0.13 eV on average (6% of the mean value), and by over 0.1 eV in 3 of 11. One ordered boundary or interface at 0 K isn't a real one, which is more disordered and has many routes. ", "lab_check": "This sort missed its lab check, of activation energies along wires' interfaces. Differences between liners or caps were off by 0.39 eV, or 128% of their measured size. Real liners and caps are often amorphous, and ours are crystals.", "clean_interface": {"method": "r²SCAN", "surface_cells_of_wire_and_partner": [1, 4], "angle_between_their_shortest_lattice_vectors_deg": 0.0, "wire_strain_percent": 0, "partner_principal_strains_percent": [-1.6, -1.6], "wire_thickness_A": 14.2, "partner_thickness_A": 9.5, "wire_atoms_in_a_full_layer": 12, "wire_atoms_added_at_the_interface": 0, "wires_outer_layers": [{"atoms": 12, "spacing_from_the_partners_first_layer_A": 2.37}], "pairs_across_the_interface": {"Al-Ti": {"shortest_A": 2.79, "within_3.37_A": {"pairs_per_nm2": 31.1, "mean_A": 2.86}}, "Sc-Ti": {"shortest_A": 3.02, "within_3.96_A": {"pairs_per_nm2": 10.4, "mean_A": 3.02}}}, "work_of_separation_J_m2": 3.39, "work_of_parting_one_layer_within_the_wire_J_m2": 2.6, "found_by": "learned potentials' searches over translations and the number of the wire's formula units, with the lowest forms relaxed in r²SCAN. The orientation and termination were chosen, and the interface was kept sharp."}, "in_the_perfect_crystal": [{"defect": "Cl in place of Al, with one Al vacancy", "searched": {"PET-MAD": {"starts": 30, "forms": 9, "paths": 38}, "r²SCAN": {"forms": 3, "paths": 2, "further_tops_looked_at": 4}}, "forms": [{"form": "A", "Cl": {"neighbours_A": {"Sc": [2.52, 2.53], "Al": [2.62, 2.63]}, "next_atom_beyond_those_A": 3.22, "Voronoi_volume_A3": 21.6, "from_the_nearest_Al_site_A": 1.38, "Bader_charge_e": -0.97}, "emptiest_Al_site_before_it_was_emptied": {"neighbours_A": {"Sc": [2.89, 2.89, 2.89, 2.89], "Al": [2.89, 2.89, 2.89, 2.89, 2.89, 2.89, 2.89, 2.89]}, "next_atom_beyond_those_A": 4.09, "Voronoi_volume_A3": 17.1}, "nearest_atom_to_that_site_now_A": 1.51, "Cl_to_that_A": 1.51, "over_the_lowest_form_eV": {"r²SCAN": 0.0}}, {"form": "B", "Cl": {"neighbours_A": {"Sc": [2.79, 2.81, 2.86, 2.88], "Al": [2.8, 2.82, 2.82, 2.83, 3.24, 3.25, 3.26, 3.26]}, "next_atom_beyond_those_A": 3.67, "Voronoi_volume_A3": 18.0, "from_the_nearest_Al_site_A": 0.37, "Bader_charge_e": -1.0}, "emptiest_Al_site_before_it_was_emptied": {"neighbours_A": {"Sc": [2.89, 2.89, 2.89, 2.89], "Al": [2.89, 2.89, 2.89, 2.89, 2.89, 2.89, 2.89, 2.89]}, "next_atom_beyond_those_A": 4.09, "Voronoi_volume_A3": 17.1}, "nearest_atom_to_that_site_now_A": 2.85, "Cl_to_that_A": 4.09, "over_the_lowest_form_eV": {"r²SCAN": 1.08}}], "main_hops": [{"hop": 1, "between_forms": ["B", "A"], "atoms_that_move_A": [["Al", 2.97], ["Cl", 1.66]], "Cl_at_the_top": {"neighbours_A": {"Al": [2.59, 2.79, 2.96, 3.16, 3.21], "Sc": [2.6, 2.75, 3.08]}, "next_atom_beyond_those_A": 3.28, "Voronoi_volume_A3": 19.3, "Bader_charge_e": -1.0}, "top_over_its_two_ends_eV": {"r²SCAN": [0.52, 1.6]}, "top_over_the_lowest_form_eV": {"r²SCAN": 1.6}}], "lowest_route_in_any_direction": {"hops_in_a_repeat": 5, "repeat_A": 4.09, "highest_hop": 1, "migration_barrier_eV": {"r²SCAN": 1.6, "PBEsol": 1.51, "RPBE": 1.41}}}], "at_the_interface": [{"defect": "Cl in place of Al, with one Al vacancy", "searched": {"PET-MAD": {"starts": 84, "forms": 54, "paths": 134}, "r²SCAN": {"forms": 11, "paths": 6, "further_tops_looked_at": 4}}, "forms": [{"form": "A", "Cl": {"height_A": -0.46, "neighbours_A": {"Ti": [2.4, 2.46, 2.49], "Sc": [2.64], "Al": [2.88]}, "next_atom_beyond_those_A": 3.11, "Voronoi_volume_A3": 19.7, "from_the_nearest_Al_site_A": 0.81, "moment_muB": 0.02}, "emptiest_Al_site_before_it_was_emptied": {"height_A": -1.16, "neighbours_A": {"Ti": [2.79, 2.9, 2.9], "Al": [2.8, 2.8, 2.9, 2.9, 2.98, 2.98], "Sc": [2.89, 2.89, 2.97]}, "next_atom_beyond_those_A": 4.05, "Voronoi_volume_A3": 17.1}, "nearest_atom_to_that_site_now_A": 2.47, "Cl_to_that_A": 2.47, "over_the_lowest_form_eV": {"r²SCAN": 0.0}}, {"form": "B", "Cl": {"height_A": -0.5, "neighbours_A": {"Ti": [2.35, 2.51, 2.52], "Sc": [2.39]}, "next_atom_beyond_those_A": 3.15, "Voronoi_volume_A3": 21.0, "from_the_nearest_Al_site_A": 1.68}, "emptiest_Al_site_before_it_was_emptied": {"height_A": -1.16, "neighbours_A": {"Ti": [2.79, 2.9, 2.9], "Al": [2.8, 2.8, 2.9, 2.9, 2.98, 2.98], "Sc": [2.89, 2.89, 2.97]}, "next_atom_beyond_those_A": 4.05, "Voronoi_volume_A3": 17.1}, "nearest_atom_to_that_site_now_A": 1.68, "Cl_to_that_A": 1.68, "over_the_lowest_form_eV": {"r²SCAN": 0.03}}, {"form": "C", "Cl": {"height_A": -0.56, "neighbours_A": {"Ti": [2.38, 2.49, 2.6], "Sc": [2.71]}, "next_atom_beyond_those_A": 3.02, "Voronoi_volume_A3": 19.2, "from_the_nearest_Al_site_A": 0.66}, "emptiest_Al_site_before_it_was_emptied": {"height_A": -1.16, "neighbours_A": {"Ti": [2.79, 2.9, 2.9], "Al": [2.8, 2.8, 2.9, 2.9, 2.98, 2.98], "Sc": [2.89, 2.89, 2.97]}, "next_atom_beyond_those_A": 4.05, "Voronoi_volume_A3": 17.1}, "nearest_atom_to_that_site_now_A": 2.76, "Cl_to_that_A": 2.76, "over_the_lowest_form_eV": {"r²SCAN": 0.31}}, {"form": "D", "Cl": {"height_A": -0.48, "neighbours_A": {"Ti": [2.4, 2.45, 2.46]}, "next_atom_beyond_those_A": 2.84, "Voronoi_volume_A3": 17.6, "from_the_nearest_Al_site_A": 0.69}, "emptiest_Al_site_before_it_was_emptied": {"height_A": -3.56, "neighbours_A": {"Sc": [2.84, 2.88, 2.89, 2.89], "Al": [2.85, 2.85, 2.9, 2.9, 2.92, 2.92, 2.93, 2.93]}, "next_atom_beyond_those_A": 4.05, "Voronoi_volume_A3": 17.1}, "nearest_atom_to_that_site_now_A": 2.71, "Cl_to_that_A": 5.5, "over_the_lowest_form_eV": {"r²SCAN": 0.35}}], "main_hops": [{"hop": 1, "between_forms": ["C", "B"], "atoms_that_move_A": [["Cl", 1.27]], "Cl_at_the_top": {"height_A": -0.55, "neighbours_A": {"Ti": [2.38, 2.48], "Sc": [2.58]}, "next_atom_beyond_those_A": 2.86, "Voronoi_volume_A3": 20.5, "moment_muB": 0.03}, "top_over_its_two_ends_eV": {"r²SCAN": [0.06, 0.35]}, "top_over_the_lowest_form_eV": {"r²SCAN": 0.37}}, {"hop": 2, "between_forms": ["one that isn't listed", "one that isn't listed"], "atoms_that_move_A": [["Al", 2.94]], "Al_at_the_top": {"height_A": -3.98, "neighbours_A": {"Al": [2.52, 2.55, 2.84, 2.87], "Sc": [2.74, 2.81]}, "next_atom_beyond_those_A": 3.56, "Voronoi_volume_A3": 21.8}, "top_over_the_lowest_form_eV": {"r²SCAN": 1.34}}, {"hop": 3, "between_forms": ["D", "C"], "atoms_that_move_A": [["Al", 2.84]], "Al_at_the_top": {"height_A": -2.36, "neighbours_A": {"Al": [2.53, 2.58, 2.83, 2.88], "Sc": [2.77, 2.8]}, "next_atom_beyond_those_A": 3.38, "Voronoi_volume_A3": 21.7}, "top_over_its_two_ends_eV": {"r²SCAN": [1.03, 1.07]}, "top_over_the_lowest_form_eV": {"r²SCAN": 1.38}}], "lowest_route_along_[10-1]": {"hops_in_a_repeat": 13, "repeat_A": {"[10-1]": 2.89, "[-12-1]": 5.0}, "highest_hop": 3, "migration_barrier_eV": {"r²SCAN": 1.38, "PBEsol": 1.28, "RPBE": 1.17}}, "lowest_route_along_[-12-1]": {"hops_in_a_repeat": 13, "repeat_A": {"[10-1]": 2.89, "[-12-1]": 5.0}, "highest_hop": 3, "migration_barrier_eV": {"r²SCAN": 1.38, "PBEsol": 1.28, "RPBE": 1.17}}}], "result": {"in the perfect crystal": {"migration_barrier_eV": {"r²SCAN": 1.6, "PBEsol": 1.51, "RPBE": 1.41}}, "along [10-1]": {"migration_barrier_eV": {"r²SCAN": 1.38, "PBEsol": 1.28, "RPBE": 1.17}}, "along [-12-1]": {"migration_barrier_eV": {"r²SCAN": 1.38, "PBEsol": 1.28, "RPBE": 1.17}}, "segregation_energy_eV_negative_if_bound": {"r²SCAN": -0.44, "PBEsol": -0.39, "RPBE": -0.18}, "easiest_top_over_the_lowest_state_in_the_perfect_crystal_eV": {"r²SCAN": 0.95, "PBEsol": 0.89, "RPBE": 0.98}, "easiest_direction_less_the_perfect_crystal_eV": {"r²SCAN": -0.21, "PBEsol": -0.23, "RPBE": -0.25}, "agreement": "The methods agree on the sign. In r²SCAN, PBEsol and RPBE the migration barrier is lower along the interface. They span 0.04 eV, or 16% of the largest.", "with_the_segregation_energy_counted": {"about": "That difference plus the segregation energy is the change in the activation energy of the flux that this defect carries, while it's dilute and in equilibrium with the perfect crystal. A strongly bound one soon fills its sites, and then gains less. Another defect may carry more.", "easiest_direction_less_the_perfect_crystal_eV": {"r²SCAN": -0.65, "PBEsol": -0.62, "RPBE": -0.43}, "agreement": "The methods agree on the sign. In r²SCAN, PBEsol and RPBE that flux has a lower activation energy along the interface. They span 0.22 eV, or 34% of the largest."}, "log10_rates": {"about": "The common logarithm of (kT/h) exp(−E/kT), per second, with that migration barrier as E. The prefactor is assumed, and entropies and correlation are left out, so it may be off by a few powers of ten. It's for a defect that is already there.", "at_100_C": {"easiest direction": {"r²SCAN": -5.7, "PBEsol": -4.4, "RPBE": -2.9, "spread": 2.8}, "perfect crystal": {"r²SCAN": -8.7, "PBEsol": -7.5, "RPBE": -6.2, "spread": 2.5}}, "at_400_C": {"easiest direction": {"r²SCAN": 2.8, "PBEsol": 3.6, "RPBE": 4.4, "spread": 1.6}, "perfect crystal": {"r²SCAN": 1.2, "PBEsol": 1.8, "RPBE": 2.6, "spread": 1.4}}}}, "structures": {"of": "Cl in place of Al, with one Al vacancy, at the interface, relaxed in r²SCAN", "cell_A": [[8.6688, 5.0049, 0.0], [-8.6688, 5.0049, 0.0], [-2.8896, 1.6683, 23.6332]], "interface_at_z_A": 11.82, "symbols": "Sc Ti Ti Ti Ti Sc Ti Ti Ti Ti Sc Ti Ti Ti Ti Al Al Al Al Al Al Al Al Al Sc Sc Sc Sc Sc Ti Ti Ti Ti Ti Ti Ti Ti Ti Ti Ti Ti Sc Sc Sc Sc Sc Ti Ti Ti Ti Ti Ti Ti Ti Ti Ti Ti Ti Sc Sc Sc Sc Sc Ti Ti Ti Ti Ti Ti Ti Ti Ti Ti Ti Ti Al Al Al Al Al Al Al Al Al Al Al Al Al Al Al Al Al Al Al Al Al Al Al Al Al Al Al Al Al Al Al Al Al Al Al Al Al Al Al Al Al Al Al Cl", "lowest_form_A": [[-1.45, 5.85, 22.47], [2.9, 1.69, 19.96], [-1.45, 4.17, 19.96], [-0.02, 1.69, 19.96], [1.44, 4.18, 20.17], [-4.34, 10.86, 22.47], [0.01, 6.69, 19.96], [-4.34, 9.17, 19.96], [-2.91, 6.69, 19.96], [-1.45, 9.19, 20.17], [1.44, 10.86, 22.47], [5.79, 6.69, 19.96], [1.44, 9.17, 19.96], [2.87, 6.69, 19.96], [4.33, 9.19, 20.17], [-2.85, 3.32, 22.36], [-4.34, 5.9, 22.36], [-0.05, 3.32, 22.36], [-5.74, 8.33, 22.36], [-7.23, 10.91, 22.36], [-2.94, 8.33, 22.36], [0.04, 8.33, 22.36], [-1.45, 10.91, 22.36], [2.84, 8.33, 22.36], [-1.44, 2.52, 1.14], [1.46, 0.85, 3.47], [1.46, 4.22, 5.82], [-1.41, 2.53, 8.26], [1.49, 1.08, 10.55], [-0.07, 5.03, 13.13], [-1.46, 2.51, 12.85], [-2.9, 4.97, 13.05], [1.33, 2.46, 13.27], [2.94, 1.67, 15.27], [-1.46, 4.13, 15.3], [-0.11, 1.64, 15.36], [1.4, 4.22, 15.41], [0.02, 4.99, 17.77], [-1.48, 2.51, 17.65], [-2.93, 5.01, 17.74], [1.44, 2.54, 17.76], [-4.33, 7.52, 1.14], [-1.44, 5.86, 3.48], [-1.42, 9.2, 5.88], [-4.31, 7.53, 8.25], [-1.42, 5.81, 10.55], [-2.9, 9.98, 13.05], [-4.36, 7.52, 12.69], [-5.83, 10.07, 13.14], [-1.43, 7.52, 13.02], [-0.01, 6.7, 15.3], [-4.36, 9.13, 15.25], [-2.94, 6.71, 15.2], [-1.46, 9.17, 15.38], [-2.88, 10.01, 17.74], [-4.34, 7.51, 17.62], [-5.81, 10.0, 17.76], [-1.47, 7.54, 17.75], [1.45, 7.52, 1.14], [4.35, 5.86, 3.48], [4.35, 9.2, 5.88], [1.47, 7.54, 8.19], [4.3, 5.76, 10.54], [2.9, 10.0, 13.02], [1.43, 7.48, 12.89], [-0.02, 10.04, 13.02], [4.3, 7.5, 13.03], [5.75, 6.69, 15.27], [1.42, 9.2, 15.25], [2.85, 6.72, 15.31], [4.31, 9.17, 15.38], [2.9, 10.0, 17.74], [1.43, 7.52, 17.64], [-0.04, 9.98, 17.76], [4.33, 7.55, 17.76], [-0.02, 5.03, 1.11], [1.45, 2.49, 1.11], [-2.87, 5.03, 1.12], [2.91, 3.35, 3.5], [4.35, 0.86, 3.5], [0.0, 3.35, 3.5], [0.01, 1.7, 5.85], [-1.43, 4.19, 5.86], [2.91, 1.7, 5.85], [0.06, 5.0, 8.25], [1.47, 2.54, 8.11], [-2.87, 5.0, 8.26], [4.39, 0.72, 10.63], [-2.9, 10.03, 1.12], [-1.44, 7.5, 1.12], [-5.76, 10.04, 1.11], [0.01, 8.36, 3.5], [1.46, 5.87, 3.49], [-2.88, 8.36, 3.5], [-2.88, 6.7, 5.87], [-4.31, 9.19, 5.85], [0.01, 6.7, 5.86], [-2.85, 10.02, 8.26], [-1.41, 7.55, 8.26], [-5.76, 10.04, 8.17], [0.0, 8.45, 10.65], [1.39, 6.0, 10.59], [-2.73, 8.38, 10.63], [2.88, 10.04, 1.12], [4.34, 7.5, 1.12], [0.02, 10.03, 1.12], [5.79, 8.36, 3.51], [7.23, 5.86, 3.5], [2.9, 8.37, 3.5], [2.92, 6.7, 5.86], [1.46, 9.21, 5.86], [5.8, 6.7, 5.87], [2.93, 10.05, 8.27], [4.36, 7.55, 8.26], [0.01, 10.05, 8.28], [5.72, 8.33, 10.67], [7.23, 5.83, 10.66], [2.92, 8.4, 10.66], [2.42, 3.42, 11.35]], "top_of_the_easiest_route_A": [[-1.45, 5.85, 22.47], [2.9, 1.69, 19.96], [-1.45, 4.17, 19.96], [-0.02, 1.69, 19.96], [1.44, 4.18, 20.17], [-4.34, 10.86, 22.47], [0.01, 6.69, 19.96], [-4.34, 9.17, 19.96], [-2.91, 6.69, 19.96], [-1.45, 9.19, 20.17], [1.44, 10.86, 22.47], [5.79, 6.69, 19.96], [1.44, 9.17, 19.96], [2.87, 6.69, 19.96], [4.33, 9.19, 20.17], [-2.85, 3.32, 22.36], [-4.34, 5.9, 22.36], [-0.05, 3.32, 22.36], [-5.74, 8.33, 22.36], [-7.23, 10.91, 22.36], [-2.94, 8.33, 22.36], [0.04, 8.33, 22.36], [-1.45, 10.91, 22.36], [2.84, 8.33, 22.36], [-1.46, 2.49, 1.14], [1.42, 0.81, 3.48], [1.43, 4.12, 5.89], [-1.47, 2.41, 8.24], [1.64, 0.88, 10.55], [-0.02, 5.11, 13.0], [-1.45, 2.6, 12.96], [-2.84, 5.07, 13.1], [1.42, 2.6, 13.06], [2.91, 1.75, 15.28], [-1.41, 4.23, 15.3], [-0.01, 1.75, 15.32], [1.46, 4.25, 15.35], [0.04, 5.02, 17.75], [-1.45, 2.54, 17.66], [-2.91, 5.03, 17.75], [1.45, 2.57, 17.75], [-4.35, 7.5, 1.14], [-1.46, 5.81, 3.47], [-1.46, 9.14, 5.9], [-4.36, 7.41, 8.24], [-1.61, 5.98, 10.49], [-2.86, 10.1, 13.09], [-4.37, 7.7, 12.93], [-5.78, 10.14, 13.04], [-1.39, 7.62, 13.12], [0.04, 6.74, 15.28], [-4.33, 9.24, 15.28], [-2.92, 6.77, 15.26], [-1.43, 9.25, 15.37], [-2.86, 10.03, 17.76], [-4.33, 7.54, 17.65], [-5.8, 10.03, 17.74], [-1.44, 7.57, 17.75], [1.43, 7.5, 1.14], [4.32, 5.81, 3.47], [4.31, 9.12, 5.83], [1.44, 7.46, 8.2], [4.37, 5.83, 10.54], [2.93, 10.05, 13.1], [1.47, 7.61, 12.91], [0.07, 10.11, 13.09], [4.36, 7.56, 13.03], [5.81, 6.76, 15.3], [1.47, 9.21, 15.31], [2.9, 6.77, 15.3], [4.37, 9.23, 15.36], [2.92, 10.03, 17.75], [1.45, 7.54, 17.65], [-0.02, 10.03, 17.75], [4.34, 7.58, 17.75], [-0.03, 5.0, 1.11], [1.43, 2.48, 1.12], [-2.88, 5.01, 1.11], [2.89, 3.3, 3.52], [4.31, 0.81, 3.49], [-0.01, 3.31, 3.51], [-0.04, 1.63, 5.88], [-1.46, 4.14, 5.88], [2.87, 1.63, 5.85], [0.03, 4.93, 8.29], [1.44, 2.49, 8.26], [-2.92, 4.9, 8.19], [2.71, 3.56, 10.67], [-0.02, 3.43, 10.67], [-2.92, 10.01, 1.12], [-1.46, 7.48, 1.11], [-5.77, 10.01, 1.12], [-0.02, 8.31, 3.5], [1.43, 5.8, 3.49], [-2.91, 8.32, 3.51], [-2.95, 6.65, 5.81], [-4.35, 9.14, 5.87], [0.02, 6.64, 5.81], [-1.44, 7.26, 8.03], [-5.76, 9.97, 8.24], [0.01, 8.46, 10.7], [1.37, 5.89, 10.67], [-2.46, 9.08, 9.45], [2.86, 10.01, 1.11], [4.32, 7.48, 1.11], [0.0, 10.01, 1.12], [5.77, 8.3, 3.51], [7.2, 5.81, 3.51], [2.86, 8.31, 3.49], [2.86, 6.63, 5.84], [1.43, 9.14, 5.86], [5.75, 6.62, 5.86], [2.91, 9.92, 8.21], [4.32, 7.45, 8.2], [0.02, 9.96, 8.28], [5.78, 8.28, 10.63], [7.38, 5.93, 10.8], [2.92, 8.27, 10.63], [4.45, 1.02, 11.25]]}, "run_times": ["search for forms and paths on the learned potential PET-MAD (119 atoms): 561 s on 16 vCPUs (AMD EPYC).", "r²SCAN relaxations of forms, paths and saddles in the DFT code, 8 runs (119 atoms): 9 to 58 s each on one H100.", "force constants on the learned potential PET-MAD, from which DFT's optimiser starts, 6 runs (119 atoms): 33 to 113 s each on 8 vCPUs (AMD EPYC, Intel Xeon).", "search for forms and paths on the learned potential PET-MAD, 11 runs (107 to 119 atoms): 3 to 371 s each on 8 vCPUs (AMD EPYC, Intel Xeon).", "r²SCAN single point, with a search for lower electronic states, in the DFT code, 12 runs (107 to 120 atoms): 202 to 4,293 s each on 8 vCPUs (AMD EPYC 9755, Intel Xeon).", "PBEsol stresses of the perfect crystal, for its lattice, in the DFT code (4 atoms): 5 s on 16 vCPUs (AMD EPYC).", "PBEsol single point, with a search for lower electronic states, in the DFT code, 7 runs (107 to 119 atoms): 65 to 620 s each on 8 vCPUs (AMD EPYC, AMD EPYC 9755).", "RPBE stresses of the perfect crystal, for its lattice, in the DFT code (4 atoms): 5 s on 16 vCPUs (AMD EPYC).", "RPBE single point, with a search for lower electronic states, in the DFT code, 7 runs (107 to 119 atoms): 76 to 1,092 s each on 8 vCPUs (AMD EPYC, AMD EPYC 9755).", "PBEsol single point, with a search for lower electronic states, in the DFT code (120 atoms): 19 s on one H100.", "RPBE single point, with a search for lower electronic states, in the DFT code (120 atoms): 19 s on one H100.", "r²SCAN relaxations of forms, paths and saddles in the DFT code, 6 runs (107 atoms): 116 to 896 s each on 8 vCPUs (AMD EPYC, Intel Xeon)."]}